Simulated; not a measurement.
{"molecule": "CH2F", "what": "The cross section and rate for the ionisation of fluoromethyl radical by electrons, with its polarisability, in the gas", "formula": "CH2F", "about": "Each species is calculated as one molecule in vacuum, in its lowest form found. Molecules are chosen to fill series, and some have never been made.", "series": ["The ions of the methyl radicals CH2X, in the gas", "The ions of MH2F, in the gas", "The ions of CFX2, in the gas", "The ions of CH2X, in the gas", "The ions of CHₙF, in the gas", "The ions of CH₃₋ₙFₙ, in the gas", "The ions of CH2Fₙ, in the gas"], "method": {"structure": "The lowest form found of the neutral, a doublet, from starts that the learned potential OrbMol-v2 proposed. It was relaxed in ωB97X-D3(BJ), in PySCF.", "cross_section": "The binary-encounter-Bethe (BEB) model of Kim and Rudd (Phys. Rev. A 50, 3954), a formula with no fitted constant, on the binding and kinetic energies of Hartree–Fock orbitals from PySCF 2.15.1. Those are in def2-TZVP. The level with the largest share (100%) of the orbital that ωB97X-D3(BJ)'s ion lacks is moved to ωB97M-V's vertical ionisation energy, as is any that lies above that, and the others keep Hartree–Fock's energies, which are often too deep. The rates depend strongly on those levels, so they're rougher than the peak. It's the total over all the ions that a collision gives, but leaves out excitation followed by autoionisation. Orbitals of like energies are listed together.", "on_G₀W₀'s_levels": "The same sum, on ωB97X-D3(BJ)'s orbitals in that basis, with their binding energies from PySCF's G₀W₀ (density-fitted, by analytic continuation), and with no level moved. Each estimates a band of the photoelectron spectrum, without spin–orbit coupling, though beyond about 20 eV a real band often breaks up into satellites. Levels that DFT puts deeper than 40 eV only keep DFT's energies, and are marked so. A level's make-up is Löwdin's, in the free atoms' orbitals. Each spin has levels of its own, which only roughly stand for the ion's multiplets.", "dipole_and_polarisability": "ωB97M-V without its VV10 term, in PySCF, with all electrons in x2c-TZVPPall and diffuse functions. The polarisability is the electronic part alone, from the dipole in small static fields."}, "checks_against_measurements": ["On 13 measured peak cross sections of main-group molecules (etchants, CO2 and halides of Si, Ga, Ge and Sn), BEB on Hartree–Fock's levels is off by a mean of 1.54 Å² (20.6%), and it misses the limits that were set beforehand (20% in values, 50% in their differences, and 85% of those with the right sign). Its mean signed error is -9.8%, and its largest is 3.71 Å². Its differences between related molecules are 38% off, and 10 of the 11 that are clearly not zero have the right sign. On those 13, BEB on G₀W₀'s levels is off by 22.7%, and misses the limits too. On 7 more (alcohols, oxides of nitrogen and C2H2), which are too few to judge, the two are off by 12.5% and 20.6%, or 16.1% and 19.5% with a rough value for SiMe4.", "The rates, and the cross sections away from the peak, aren't checked.", "On 240 measured photoelectron bands up to 20 eV, of 50 small closed-shell molecules with no metal (matched in order), G₀W₀ is off by a mean of 0.24 eV (1.6%) and at most 1.0 eV, which passes the limit of 3% that was set beforehand. On 58 measured first bands of closed shells, many with heavy atoms, G₀W₀ is off by a mean of 0.15 eV (1.3%) and at most 0.5 eV, which passes the limit of 3% that was set beforehand. Radicals' aren't checked.", "On 16 measured polarisabilities (of hydrides, halides, three metallocenes and OsO4), ωB97M-V is off by a mean of 0.31 Å³ (3.6%), which passes the limit of 6% that was set beforehand, as do its trends. It had no case like this one, so this counts as unchecked."], "vertical_ionisation_energy_eV": {"ωB97M-V": 9.42, "PBE0-D3(BJ)": 9.66, "r²SCAN-D4": 9.71, "B2GP-PLYP-D3(BJ)": 9.5, "CCSD(T)": 9.46}, "Hartree–Fock_orbitals_[binding_eV,kinetic_eV,electrons]": [[10.7, 46.6, 1, "moved to the ionisation energy"], [15.1, 53.6, 2], [17.7, 79.4, 1], [18.7, 59.1, 1], [18.9, 66.7, 1], [19.6, 75.0, 1], [19.8, 61.0, 2], [24.1, 55.8, 1], [26.0, 53.3, 1], [44.1, 100.8, 2], [307.7, 436.1, 2], [715.7, 1013.4, 2]], "BEB_cross_section_Å²": {"10 eV": 0.0339, "12 eV": 0.158, "15 eV": 0.325, "20 eV": 0.761, "30 eV": 1.84, "50 eV": 2.96, "70 eV": 3.38, "100 eV": 3.5, "200 eV": 3.04, "500 eV": 1.92, "1000 eV": 1.2}, "its_peak": {"eV": 96, "Å²": 3.5}, "BEB_rate_coefficient_for_Maxwellian_electrons_m³_per_s": {"kT = 2 eV": {"value": 7.1e-17, "with_the_methods'_highest_and_lowest_ionisation_energies": [5.9e-17, 7.1e-17]}, "kT = 3 eV": {"value": 5.1e-16, "with_the_methods'_highest_and_lowest_ionisation_energies": [4.5e-16, 5.1e-16]}, "kT = 5 eV": {"value": 3.2e-15, "with_the_methods'_highest_and_lowest_ionisation_energies": [3e-15, 3.2e-15]}, "kT = 10 eV": {"value": 1.9e-14, "with_the_methods'_highest_and_lowest_ionisation_energies": [1.8e-14, 1.9e-14]}}, "on_G₀W₀'s_levels": {"G₀W₀_levels_[binding_eV,kinetic_eV,electrons,make-up]": [[9.5, 48.7, 1, "79% C 2p"], [14.2, 64.8, 2, "55% F 2p, 24% H 1s"], [16.1, 78.1, 1, "88% F 2p"], [17.1, 76.3, 1, "81% F 2p"], [17.8, 63.0, 1, "52% F 2p"], [18.2, 50.9, 2, "42% F 2p, 39% C 2p"], [18.2, 65.8, 1, "56% F 2p, 20% C 2p"], [22.4, 56.2, 1, "37% C 2s, 27% F 2p"], [23.5, 55.3, 1, "42% C 2s, 24% H 1s"], [38.6, 100.8, 2, "79% F 2s"], [281.7, 435.6, 2, "100% C 1s", "DFT's"], [674.2, 1012.9, 2, "100% F 1s", "DFT's"]], "BEB_cross_section_Å²": {"10 eV": 0.0289, "12 eV": 0.147, "15 eV": 0.338, "20 eV": 0.889, "30 eV": 2.08, "50 eV": 3.29, "70 eV": 3.72, "100 eV": 3.83, "200 eV": 3.31, "500 eV": 2.08, "1000 eV": 1.3}, "its_peak": {"eV": 94, "Å²": 3.83}, "BEB_rate_coefficient_for_Maxwellian_electrons_m³_per_s": {"kT = 2 eV": 7e-17, "kT = 3 eV": 5.3e-16, "kT = 5 eV": 3.6e-15, "kT = 10 eV": 2.1e-14}, "agreement": "Its first level, at 9.48 eV, is 1% above ωB97M-V's vertical ionisation energy. Its peak is 10% above that on Hartree–Fock's levels, and its rate at kT = 3 eV is 4% above theirs."}, "in_ωB97M-V": {"dipole_moment_D": 1.3, "mean_polarisability_Å³": 2.47}, "atoms_in_ωB97X-D3(BJ)_Å": "C 0.000 0.000 0.000; H 0.649 -0.667 -0.553; H 0.035 1.081 -0.056; F -0.439 -0.486 1.168", "run_times": ["ωB97X-D3(BJ) relaxations of a neutral species, with its vibrations, and its single points in four functionals and with spin–orbit coupling, and its ions at that structure, its Hartree–Fock orbitals and its dipole in small fields, in PySCF (4 atoms): 51 s on 4 vCPUs (AMD EPYC).", "ωB97X-D3(BJ) single points of a neutral and its cation, with the neutral's Hartree–Fock orbitals and G0W0 levels, in PySCF (4 atoms): 8 s on 4 vCPUs (AMD EPYC)."]}